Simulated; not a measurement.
{"step": "Cu(P(CH3)3)(Cp)* + H* → Cu(P(CH3)3)* + CpH*", "abbreviations": {"CpH": "cyclopentadiene, C5H6", "Cp": "cyclopentadienyl, C5H5"}, "face": "Cu(111)", "about": "Part of a network of reactions for the thermal atomic layer deposition of Cu on itself. The slab was cut from the crystal at rev-vdW-DF2's lattice (a = 3.608 Å), and is 6.2 Å thick, with its lowest 50% of atoms held. In rev-vdW-DF2's tests of this slab with Cl, CO and an adatom, a finer k-mesh than the energies' moved an energy of adsorption by up to 0.02 eV (1.4%), a wider cell (where the site was the same) by 0.03 eV (2.2%), and more held layers by 0.04 eV (3.0%), where the percentages are of those energies' mean size.", "method": "Plane-wave PAW DFT in our DFT code. rev-vdW-DF2 made the structures and vibrations, from starts that learned potentials proposed, and r²SCAN+rVV10, optB88-vdW and RPBE are single points on those structures. optB88-vdW is close kin to rev-vdW-DF2, so their agreement shows little, and RPBE has no dispersion, so it binds large fragments too weakly. A star marks what is adsorbed. Each fragment is alone in its cell on a clean face, where a film that grows is crowded and rough. Energies are electronic, with no zero-point energy unless they say so. The slab is Cu100, with its lowest 50 atoms held, in a cell of 1.41 nm² by 25 Å, with a dipole correction. Its k-mesh is 2×2 shifted for structures and 3×3 shifted for energies, which are extrapolated from a Gaussian smearing of 0.2 eV. Each energy had a search for lower electronic states. rev-vdW-DF2's also tested for a magnet, and the other methods have spin only where it found one. Wavenumbers are with the slab held still, so by the reduced mass the stretch of a bond to one of its atoms is too low, by up to about half where that atom is much the lighter. Reactants and products are each at their lowest found, and apart, from runs that aren't among those timed here. For a metal complex that any cycle doses, a whole silane, H2, O2, O3 and N2O, that is only among the forms in which it lands from the gas. Atoms count as bonded within 1.22 times the sum of their covalent radii plus 0.1 Å, and hollows of different stacking aren't told apart.", "search": "The learned potential PET-MAD began 64 scans, and refined the lowest. Another learned potential climbed from 32 copies of the lowest tops. DFT tried 2 of the lowest paths, and a lower one may exist. Moves between sites and conformers are taken to be faster than the step. One calculator jumped between all these structures, which is the likely cause of any warning on its trajectory's energy.", "known_errors": ["Against 15 barriers of small molecules on Ru, Rh, Ir and NiAl, derived from measurements (three are those of functionals that match molecular beams, one of them RPBE), the mean absolute error was 0.41 eV (46% of the mean size) in rev-vdW-DF2, 0.50 (55%) in r²SCAN+rVV10, 0.35 (39%) in optB88-vdW and 0.16 (18%) in RPBE. On average rev-vdW-DF2 put the 7 from the gas 0.56 eV (77%) too low, the 5 splittings on the surface 0.29 eV (31%) too low and the 3 recombinations 0.28 eV (22%) too high. In rev-vdW-DF2, 29 differences between them of over 0.2 eV (0.87 on average) were 58% off, and 86% had the right sign. So rev-vdW-DF2 missed our pass mark (0.2 eV and 25%, with differences under 50% off and 85% right in sign). RPBE met it. Trends between faces are barely tested. No measured case had a halogen, a precursor or a large ligand, or was on Mo or a silicide.", "In all 26 whole reactions that were checked against tabulated enthalpies (of metal halides, carbonyls and RuO₄), all four methods put the way from the gaseous precursor to the film too far uphill, by a mean 1.6 to 1.9 eV a molecule (47% to 57% of the mean size). Their spread doesn't show this error, and how it's shared among the steps is unknown.", "A random 162 steps were searched again on PET-MAD alone, about three times as hard and from another seed. In rev-vdW-DF2 its top was over 0.1 eV lower (about 14% of a typical barrier) in 24, and that much higher in 11. Only 10 of the lower ones were converged saddles that lead to the products, and those were at most 0.5 eV lower.", "As a test of the program alone, VASP made r²SCAN+rVV10 single points on the same structures for 1099 steps of smaller fragments without spin. Its barriers differed from our DFT code's by a mean 0.004 eV (0.6% of their mean size), and by at most 0.03."], "outcome": "On the lowest proposed path DFT couldn't converge this step's saddle, so the barrier is only an estimate, which may be too high or too low. The top is no stationary point: DFT relaxed it with its reacting coordinates held where PET-MAD's path was highest, and with springs on any other bond within the adsorbate that was about to part. ", "reaction_energy_eV": {"rev-vdW-DF2": 0.13, "r²SCAN+rVV10": 0.29, "optB88-vdW": 0.13, "RPBE": -0.1, "range": "0.39 eV, 240% of their mean size (0.16 eV without RPBE)", "signs": "differ, but only by RPBE's"}, "in_rev-vdW-DF2": {"apart": {"Cu(P(CH3)3)(Cp)*": "Cu to 3 Cu; C to 1 Cu (×2)", "H*": "H to 3 Cu", "Cu(P(CH3)3)*": "Cu to 3 Cu", "CpH*": "C to 1 Cu (×4)"}, "at_the_top": {"bonds_to_the_slab_Å": {"Cu1–Cu(s)": [2.39, 2.41, 2.56], "C15–Cu(s)": [2.24], "C23–Cu(s)": [2.32], "H25–Cu(s)": [1.72, 1.83, 1.84]}, "own_bonds_Å": {"Cu1–P6": 2.21, "C2–P6": 1.83, "P6–C7": 1.83, "P6–C11": 1.83, "C15–C17": 1.43, "C17–C19": 1.44, "C19–C21": 1.45, "C15–C23": 1.44, "C21–C23": 1.41}, "bader_charge_e": -0.11, "bader_charges_e": {"Cu1": 0.09, "C2": -0.54, "P6": 1.55, "C7": -0.54, "C11": -0.52, "C15": -0.14, "C17": -0.11, "C19": -0.09, "C21": -0.09, "C23": -0.12}, "work_function_eV": {"clean": 5.04, "with_it": 3.56}, "d_band_centre_of_the_bonded_atoms_when_clean_eV": -2.45, "largest_move_of_a_slab_atom_Å": 0.15}}, "notes": ["Whatever has over nine atoms other than H is in a wider cell than the rest. Each energy is taken against its own cell's clean slab."], "run_times": ["a search for a fragment's poses with the learned potential PET-MAD (124 atoms): 1,617 s on 16 vCPUs (AMD EPYC).", "a search for a step's saddles with the learned potential PET-MAD (125 atoms): 6,664 s on 16 vCPUs (AMD EPYC).", "rev-vdW-DF2 search for a saddle and its ends in our DFT code, with the learned potential PET-MAD choosing the steps (125 atoms): 23,800 s on 16 vCPUs (Intel Xeon).", "rev-vdW-DF2 relaxation of a slab in our DFT code (100 atoms): 52 s on 16 vCPUs (AMD EPYC).", "rev-vdW-DF2 single point on a slab in our DFT code, with a search for lower electronic states, 3 runs (100 to 125 atoms): 39 to 1,297 s each on 16 vCPUs (AMD EPYC, Intel Xeon).", "r²SCAN+rVV10 single point on a slab in our DFT code, with a search for lower electronic states, 2 runs (100 to 125 atoms): 264 to 588 s each on 16 vCPUs (AMD EPYC, Intel Xeon).", "optB88-vdW single point on a slab in our DFT code, with a search for lower electronic states, 2 runs (100 to 125 atoms): 194 to 327 s each on 16 vCPUs (Intel Xeon).", "RPBE single point on a slab in our DFT code, with a search for lower electronic states, 2 runs (100 to 125 atoms): 71 to 118 s each on 16 vCPUs (AMD EPYC, Intel Xeon).", "searches for saddles and their ends with a learned potential, and not DFT (125 atoms): 26 s on one shared H100.", "rev-vdW-DF2 force constants of an adsorbate by finite differences in our DFT code, 5 runs (125 atoms): 689 to 2,419 s each on 16 vCPUs (AMD EPYC, Intel Xeon)."]}